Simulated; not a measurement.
{"formula": "SrF2", "space_group": "P6_3/mmc", "property": "dielectric response", "method": {"name": "r²SCAN perturbation theory, at 0 K", "program": "dft", "known_error": "In our tests against measurements, in r²SCAN, electronic permittivities of main-group and closed-shell compounds were typically 4% too high (65 crystals)."}, "notes": ["The indices and the reflectance, at normal incidence, hold well below the gap and above the vibrations, and the polarisability is by Clausius and Mossotti's relation. A single permittivity is a mean over directions, and the single index and the reflectance follow from the mean electronic permittivity. The principal indices are listed lowest first, and the birefringence is their spread.", "Tensors have x along a and y in the plane of a and b, and a Born tensor is that of the atom at its site's listed position, with a row for each direction of the field. An element's sites are numbered in the structure's order.", "The listed frequencies are harmonic, at Γ and transverse, with each degenerate set given once, and a negative one is imaginary. Stability away from Γ wasn't calculated.", "The remaining notes are on the crystal's structure and ground state.", "A real form can lie above another if it is made at high pressure or temperature. DFT can also misrank two forms, as r²SCAN puts rutile above anatase, and hcp Co above bcc.", "The gap of a halide in r²SCAN is typically 25 to 35% too narrow, by our tests."], "values": {"static_permittivity": null, "electronic_permittivity": 2.41, "ionic_permittivity": null, "refractive_index": 1.55, "principal_refractive_indices": [1.521, 1.567, 1.567], "birefringence": 0.046, "reflectance_below_the_gap": 0.047, "electronic_polarisability_Å3_per_formula_unit": 3.2, "static_permittivity_tensor": null, "electronic_permittivity_tensor": [[2.46, 0, 0], [0, 2.46, 0], [0, 0, 2.31]], "born_charges_e": [{"site": "Sr", "mean": 2.49, "tensor": [[2.64, 0, 0], [0, 2.64, 0], [0, 0, 2.21]]}, {"site": "F1", "mean": -1.23, "tensor": [[-1.29, 0, 0], [0, -1.29, 0], [0, 0, -1.11]]}, {"site": "F2", "mean": -1.26, "tensor": [[-1.35, 0, 0], [0, -1.35, 0], [0, 0, -1.1]]}], "infrared_active_frequencies_cm-1": [-69, 154, 199, 376], "permittivity_that_each_adds": null, "other_optical_frequencies_cm-1": [91, 107, 163, 207, 311, 359], "highest_polar_longitudinal_frequency_cm-1": 455}, "measured": ["Measured on SrF2 (Fm-3m): electronic permittivity 2.07 (on a single crystal).", "Measured on SrF2 (fluorite, Fm-3m): electronic permittivity 2.07 (80 K).", "Measured on SrF2 (fluorite, Fm-3m): electronic permittivity 2.08.", "Measured on SrF2 (fluorite, Fm-3m): highest zone-centre phonon 383 cm⁻¹ (300 K).", "Measured on SrF2 (Fm-3m): refractive index 1.438 (at 538 nm).", "Measured on SrF2 (Fm-3m): refractive index 1.4316 (at 1319 nm).", "Measured on SrF2 (Fm-3m): refractive index 1.43 (single crystal, at 1064 nm).", "Measured on SrF2 (Fm-3m): zone-centre LO phonon 389 cm⁻¹.", "Measured on SrF2 (fluorite, Fm-3m): zone-centre LO phonon 366 cm⁻¹.", "Measured on SrF2 (Fm-3m): zone-centre LO phonon 374 cm⁻¹ (infrared absorption)."], "structure": {"cell": {"a": 4.125, "c": 5.694}, "sites": [["Sr", "2c", "1/3", "2/3", 0.25], ["F", "2a", 0, 0, 0], ["F", "2d", "1/3", "2/3", 0.75]], "relaxed_in": "r²SCAN", "starting_structure": "a calculated one from the Materials Project"}, "ground_state": {"method": "r²SCAN", "program": "dft", "energy_above_hull_meV_per_atom": 139, "magnetic_order": "none"}, "notes_on_the_results": {"notes": ["The static permittivity is too unsure to count as a result. A vibration at Γ is imaginary, at 69i cm⁻¹, so in r²SCAN the crystal would distort, unless zero-point motion or heat holds it. The ions' response holds only at a minimum. Moving the atoms along the vibration at 69i cm⁻¹ would lower the space group to P6_3mc. From the electrons and the real vibrations alone, the static permittivity would be 12.7 in the plane of a and b and 2.67 along c, with a mean of 9.34. That leaves out a polar vibration that came out imaginary or at zero, so a real crystal's value may be far higher for a field along that vibration's dipole.", "The lowest optical vibration's kinetic energy is 72% F and 28% Sr, and the highest one's 93% F.", "By site, the lowest vibration's kinetic energy is 56% F2, 28% Sr and 16% F1.", "The structure's symmetry forbids piezoelectricity.", "The remaining notes are on the crystal's structure and ground state.", "The crystal lies 139 meV per atom above another structure of this formula, a measured one (COD 9009043) in space group Fm-3m."]}, "run_times": {"this_property": ["r²SCAN DFPT Γ-point phonons, permittivity and Born charges with their ground state (6 atoms, 144 k-points, further k-points of its own for the field's response): 16 s on 4 vCPUs (Intel Xeon)."]}}